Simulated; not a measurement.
{"series": "Al(iPr-amd)I* → AlI* + iPr-amd* (iPr-amd is N,N'-diisopropylacetamidinate, C8H17N2), on the clean faces of conductors", "what_changes": "the face", "about": "These values are gathered from the members' own records, and the series may have further members that aren't given here. A pair of members is compared in the methods that have both. The methods disagree on it if two put it in opposite orders, each by more than any stated margin, and it's otherwise too close to tell if one is within that margin. Signs are counted likewise. A percentage is null where the mean size is within the margin. Agreement between methods doesn't show that they're right.", "quantities": [{"quantity": "the reaction's energy, in eV", "methods_and_checks": ["Plane-wave PAW DFT. rev-vdW-DF2 made the structures and vibrations, from starts that learned potentials proposed, and r²SCAN+rVV10, optB88-vdW and RPBE are single points on those structures. optB88-vdW is close kin to rev-vdW-DF2, so their agreement shows little, and RPBE has no dispersion, so it binds large fragments too weakly. A star marks what is adsorbed. Each fragment is alone in its cell on a clean face, where a film that grows is crowded and rough. Energies are electronic, with no zero-point energy unless they say so. Against 9 binding energies of H, O and small molecules on Ru, Rh and Ir, derived from measurements, the mean absolute error was 0.33 eV (29% of the mean size) in rev-vdW-DF2, 0.49 (43%) in r²SCAN+rVV10, 0.33 (29%) in optB88-vdW and 0.29 (25%) in RPBE. In rev-vdW-DF2, all of them were too strong. RPBE's error is mostly that of NH₃ and two alkanes, which it binds too weakly or not at all. In rev-vdW-DF2, 7 differences between them of over 0.2 eV (0.61 on average) were 25% off, and 100% had the right sign. So rev-vdW-DF2 missed our pass mark (0.2 eV and 25%, with differences under 50% off and 85% right in sign). Trends between faces are barely tested. No measured case had a halogen, a precursor or a large ligand, or was on Mo or a compound. In all 26 whole reactions that were checked against tabulated enthalpies (of metal halides, carbonyls and RuO₄), all four methods put the way from the gaseous precursor to the film too far uphill, by a mean 1.6 to 1.9 eV a molecule (47% to 57% of the mean size). Their spread doesn't show this error, and how it's shared among the steps is unknown."], "members": [{"member": "CoAl(110)", "rev-vdW-DF2": 1.03, "r²SCAN+rVV10": 1.03, "optB88-vdW": 1.09, "RPBE": 1.83}, {"member": "NiAl(100)", "rev-vdW-DF2": -0.41, "r²SCAN+rVV10": -0.37, "optB88-vdW": -0.36, "RPBE": -1.16}, {"member": "NiAl(110)", "note": "Al(iPr-amd)I* is 0.14 eV higher in rev-vdW-DF2 in the lowest pose found with no bond past the usual limit.", "rev-vdW-DF2": 0.73, "r²SCAN+rVV10": 0.85, "optB88-vdW": 0.67, "RPBE": 0.99}, {"member": "Ni₂Al₃(10-11)", "rev-vdW-DF2": -0.18, "r²SCAN+rVV10": -0.16, "optB88-vdW": -0.13, "RPBE": -0.98}, {"member": "η₂-CuAl(001)", "rev-vdW-DF2": 0.21, "r²SCAN+rVV10": 0.38, "optB88-vdW": 0.24, "RPBE": -0.26}, {"member": "θ-CuAl₂(001)", "rev-vdW-DF2": 0.1, "r²SCAN+rVV10": 0.1, "optB88-vdW": 0.21, "RPBE": -0.38}, {"member": "θ-CuAl₂(101)", "rev-vdW-DF2": 0.39, "r²SCAN+rVV10": 0.47, "optB88-vdW": 0.48, "RPBE": 0.25}], "agreement": {"margin": 0.05, "all methods but RPBE": {"on_each_member's_sign": {"agree": 7, "disagree": 0}, "on_each_pair's_order": {"agree": 20, "disagree": 0, "too_close_to_tell": 1}}, "all methods": {"on_each_member's_sign": {"agree": 5, "disagree": 2}, "on_each_pair's_order": {"agree": 20, "disagree": 0, "too_close_to_tell": 1}}, "r²SCAN+rVV10 against rev-vdW-DF2": {"on_each_member's_sign": {"agree": 7, "disagree": 0}, "on_each_pair's_order": {"agree": 21, "disagree": 0}, "mean_difference": 0.0614, "mean_absolute_difference_as_percent_of_the_mean_size": 14.1, "mean_absolute_difference_in_changes_between_members_as_percent_of_their_mean_size": 12.6}, "optB88-vdW against rev-vdW-DF2": {"on_each_member's_sign": {"agree": 7, "disagree": 0}, "on_each_pair's_order": {"agree": 20, "disagree": 0, "too_close_to_tell": 1}, "mean_difference": 0.0471, "mean_absolute_difference_as_percent_of_the_mean_size": 14.8, "mean_absolute_difference_in_changes_between_members_as_percent_of_their_mean_size": 10.0}, "RPBE against rev-vdW-DF2": {"on_each_member's_sign": {"agree": 5, "disagree": 2}, "on_each_pair's_order": {"agree": 21, "disagree": 0}, "mean_difference": -0.226, "mean_absolute_difference_as_percent_of_the_mean_size": 121.3, "mean_absolute_difference_in_changes_between_members_as_percent_of_their_mean_size": 111.4}}}, {"quantity": "the barrier, as the rise from the reactants to the highest of them, the top and the products, in eV", "methods_and_checks": ["Plane-wave PAW DFT. rev-vdW-DF2 made the structures and vibrations, from starts that learned potentials proposed, and r²SCAN+rVV10, optB88-vdW and RPBE are single points on those structures. optB88-vdW is close kin to rev-vdW-DF2, so their agreement shows little, and RPBE has no dispersion, so it binds large fragments too weakly. A star marks what is adsorbed. Each fragment is alone in its cell on a clean face, where a film that grows is crowded and rough. Energies are electronic, with no zero-point energy unless they say so. Against 15 barriers of small molecules on Ru, Rh, Ir and NiAl, derived from measurements (three are those of functionals that match molecular beams, one of them RPBE), the mean absolute error was 0.41 eV (46% of the mean size) in rev-vdW-DF2, 0.50 (55%) in r²SCAN+rVV10, 0.35 (39%) in optB88-vdW and 0.16 (18%) in RPBE. On average rev-vdW-DF2 put the 7 from the gas 0.56 eV (77%) too low, the 5 splittings on the surface 0.29 eV (31%) too low and the 3 recombinations 0.28 eV (22%) too high. In rev-vdW-DF2, 29 differences between them of over 0.2 eV (0.87 on average) were 58% off, and 86% had the right sign. So rev-vdW-DF2 missed our pass mark (0.2 eV and 25%, with differences under 50% off and 85% right in sign). RPBE met it. Trends between faces are barely tested. No measured case had a halogen, a precursor or a large ligand, or was on Mo or a silicide. In all 26 whole reactions that were checked against tabulated enthalpies (of metal halides, carbonyls and RuO₄), all four methods put the way from the gaseous precursor to the film too far uphill, by a mean 1.6 to 1.9 eV a molecule (47% to 57% of the mean size). Their spread doesn't show this error, and how it's shared among the steps is unknown."], "members": [{"member": "CoAl(110)", "note": "The top had the program's warning on its electronic state: unconfirmed nonmagnetic state. ", "rev-vdW-DF2": 1.57, "r²SCAN+rVV10": 1.66, "optB88-vdW": 1.55, "RPBE": 2.27}, {"member": "NiAl(100)", "rev-vdW-DF2": 0.93, "r²SCAN+rVV10": 1.1, "optB88-vdW": 0.97, "RPBE": 0.84}, {"member": "NiAl(110)", "note": "Al(iPr-amd)I* is 0.14 eV higher in rev-vdW-DF2 in the lowest pose found with no bond past the usual limit. On a rigid slab the saddle has no imaginary mode, so its lowest one is left out of the rates. ", "rev-vdW-DF2": 1.11, "r²SCAN+rVV10": 1.29, "optB88-vdW": 1.01, "RPBE": 1.57}, {"member": "Ni₂Al₃(10-11)", "rev-vdW-DF2": 1.54, "r²SCAN+rVV10": 1.7, "optB88-vdW": 1.57, "RPBE": 1.28}, {"member": "η₂-CuAl(001)", "rev-vdW-DF2": 1.14, "r²SCAN+rVV10": 1.31, "optB88-vdW": 1.15, "RPBE": 0.85}, {"member": "θ-CuAl₂(001)", "rev-vdW-DF2": 0.52, "r²SCAN+rVV10": 0.51, "optB88-vdW": 0.58, "RPBE": 0.28}, {"member": "θ-CuAl₂(101)", "rev-vdW-DF2": 1.2, "r²SCAN+rVV10": 1.38, "optB88-vdW": 1.25, "RPBE": 1.31}], "agreement": {"margin": 0.05, "all methods but RPBE": {"on_each_member's_sign": {"agree": 7, "disagree": 0}, "on_each_pair's_order": {"agree": 18, "disagree": 0, "too_close_to_tell": 3}}, "all methods": {"on_each_member's_sign": {"agree": 7, "disagree": 0}, "on_each_pair's_order": {"agree": 14, "disagree": 3, "too_close_to_tell": 4}}, "r²SCAN+rVV10 against rev-vdW-DF2": {"on_each_member's_sign": {"agree": 7, "disagree": 0}, "on_each_pair's_order": {"agree": 19, "disagree": 0, "too_close_to_tell": 2}, "mean_difference": 0.134, "mean_absolute_difference_as_percent_of_the_mean_size": 12.0, "mean_absolute_difference_in_changes_between_members_as_percent_of_their_mean_size": 17.0}, "optB88-vdW against rev-vdW-DF2": {"on_each_member's_sign": {"agree": 7, "disagree": 0}, "on_each_pair's_order": {"agree": 18, "disagree": 0, "too_close_to_tell": 3}, "mean_difference": 0.01, "mean_absolute_difference_as_percent_of_the_mean_size": 3.9, "mean_absolute_difference_in_changes_between_members_as_percent_of_their_mean_size": 14.6}, "RPBE against rev-vdW-DF2": {"on_each_member's_sign": {"agree": 7, "disagree": 0}, "on_each_pair's_order": {"agree": 15, "disagree": 2, "too_close_to_tell": 4}, "mean_difference": 0.0557, "mean_absolute_difference_as_percent_of_the_mean_size": 26.8, "mean_absolute_difference_in_changes_between_members_as_percent_of_their_mean_size": 106.7}}}]}